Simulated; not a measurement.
{"formula": "Ti4MoGa3", "space_group": "I4/mmm", "property": "electric field gradients and quadrupole couplings", "method": {"name": "r²SCAN", "program": "dft", "known_error": "In our tests on 74 crystals, 83 quadrupole couplings of various elements lay typically 10% from the measured ones, and within 25% four times in five, though small ones can be far off."}, "notes": ["The gradients are for atoms at rest. Vzz is the tensor's principal value of largest size. A coupling is the size of eQVzz/h, for the isotope's tabulated quadrupole moment Q (Stone, IAEA, INDC(NDS)-0833, 2021). A site's number counts its element's sites in the structure's order."], "caution": "Some of these results are doubtful; see the notes after them.", "structure": {"cell": {"a": 4.401, "c": 12.845}, "sites": [["Ti", "8g", 0, 0.5, 0.1228], ["Mo", "2a", 0, 0, 0], ["Ga", "2b", 0, 0, 0.5], ["Ga", "4e", 0, 0, 0.2426]], "relaxed_in": "r²SCAN", "starting_structure": "a calculated one from the Alexandria database"}, "values": {"sites": {"Ti": {"Vzz_1e21_V_per_m2": -3.36, "asymmetry": 0.56, "isotope": "49Ti", "quadrupole_coupling_size_MHz": 20.1, "highest_NQR_line_MHz": 4.16}, "Mo": {"Vzz_1e21_V_per_m2": 1.22, "asymmetry": 0.0, "isotope": "95Mo", "quadrupole_coupling_size_MHz": 0.648, "highest_NQR_line_MHz": 0.194}, "Ga1": {"Vzz_1e21_V_per_m2": 2.97, "asymmetry": 0.0, "Vzz_axis": "along c", "isotope": "69Ga", "quadrupole_coupling_size_MHz": 12.3, "highest_NQR_line_MHz": 6.14}, "Ga2": {"Vzz_1e21_V_per_m2": -3.45, "asymmetry": 0.0, "Vzz_axis": "along c", "isotope": "69Ga", "quadrupole_coupling_size_MHz": 14.3, "highest_NQR_line_MHz": 7.14}}}, "ground_state": {"method": "r²SCAN", "program": "dft", "energy_above_hull_meV_per_atom": 43, "magnetic_order": "none"}, "notes_on_the_results": {"notes": ["By Löwdin's projections, Ga1's p orbital along the axis of Vzz holds 0.84 electrons, and the two across it 0.93 each on average; Ga2's p orbital along the axis of Vzz holds 0.93 electrons, and the two across it 0.83 each on average. These counts move charge from anions to cations, so they compare only between sites with like neighbours, and to about 0.03 electron. In our tests an imbalance of under 0.2 electron followed the gradient poorly.", "At Ti and Mo, a coarser mesh of k-points may change the gradient by up to a quarter, or by 0.04 × 10²¹ V/m² where it is small."]}, "run_times": {"this_property": ["r²SCAN single point with electric field gradients (8 atoms, 3,200 k-points): 7 s on 16 vCPUs (AMD EPYC).", "r²SCAN single point with electric field gradients (8 atoms, 1,600 k-points): 16 s on 4 vCPUs (AMD EPYC).", "r²SCAN single point (8 atoms, 800 k-points): 19 s on 4 vCPUs (Intel Xeon).", "Together these used 4.2 vCPU-minutes."]}}